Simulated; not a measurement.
{"formula": "MgZnSeS", "space_group": "R3m", "property": "band gap under pressure", "method": {"name": "r²SCAN, from cells of slightly less and more volume with the shape and atoms relaxed, at 0 K", "program": "dft", "known_error": "In our tests of r²SCAN on nine mostly stiff crystals without moments, the gap's dE/d ln V was on average 1.0 eV from the measured one and its dE/dP 7 meV per GPa, though a soft crystal's error per GPa can be many times that."}, "notes": ["The remaining notes are on the crystal's structure and ground state.", "The gap in r²SCAN is typically 20 to 30% too narrow, by our tests."], "structure": {"cell": {"a": 4.011, "c": 19.619}, "sites": [["Mg", "3a", 0, 0, 0], ["Zn", "3a", 0, 0, 0.4923], ["Se", "3a", 0, 0, 0.8683], ["S", "3a", 0, 0, 0.3731]], "relaxed_in": "r²SCAN", "starting_structure": "a calculated one from the Alexandria database"}, "values": {"gap_slope_with_pressure_meV_per_GPa": 69.0, "gap_slope_with_log_volume_eV": -4.27, "least_direct_gap_slope_with_log_volume_eV": -4.27, "hydrostatic_bulk_modulus_GPa": 61.9}, "ground_state": {"method": "r²SCAN", "program": "dft", "energy_above_hull_meV_per_atom": 26, "band_gap_eV": 2.53, "magnetic_order": "none"}, "notes_on_the_results": {"notes": ["With 2% less and more volume (steps of 0.02 in ln V), and the shape and atoms relaxed, the pressure changes by +1.29 and −1.19 GPa, which is a bulk modulus of 61.9 GPa. Each 1% of volume changes a by 0.33% and c by 0.34%.", "The r²SCAN gap changes by +86 meV when squeezed and by −85 meV when stretched, so dE/d ln V is −4.27 eV and dE/dP is 69.0 meV per GPa.", "The gap stays direct, so the least direct gap has nearly the same slope."]}, "run_times": {"this_property": ["r²SCAN relaxation in a fixed cell, 5 runs (4 atoms, 500 k-points): from 11 s (1 step) to 24 s (5 steps) on 4 vCPUs (AMD EPYC), summing to 91 s.", "r²SCAN single point with band energies, 3 runs (4 atoms, 108 k-points): from 6 s (bands at 39 k-points) to 7 s (bands at 46 k-points) on 4 vCPUs (AMD EPYC), summing to 19 s.", "Together these used 7.3 vCPU-minutes."]}}